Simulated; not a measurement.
{"material": "HfO2 with Y on 6.25% of the cation sites and P on 6.25% of the cation sites, stress-free", "series": ["HfO2 with 2 Y on cation sites and 2 X on cation sites, in a cell of 32 formula units, stress-free: the element X changes", "Fluorite oxides with 2 Y on cation sites and 2 P on cation sites, in a cell of 32 formula units, stress-free: the host changes", "HfO2 with 2 X on cation sites and 2 P on cation sites, in a cell of 32 formula units, stress-free: the element X changes", "HfO2 with n Y on cation sites and n P on cation sites, in a cell of 32 formula units, stress-free: the number n changes"], "method": "Plane-wave PAW DFT in our DFT code, with static nuclei, in a neutral periodic cell of 32 formula units, Hf28Y2P2O64. Structures were searched with the learned potential PET-MAD, which also proposed the steps, and relaxed on r²SCAN+rVV10's forces at the k-point (¼, ¼, ¼). Values in r²SCAN, PBEsol and LDA are each relaxed again in that functional, on its own lattice, and HSE06's are single points on the r²SCAN+rVV10 structures. Energies, gaps and charges are taken on four k-points that include Γ, after a search for lower electronic states, which also tries spin in the main method, and in the others if the gap is narrow. A gap is between the last filled and the first empty level there, a defect's included. The smooth cutoff is centred at 570 eV, or 510 eV in HSE06. The cell's edges are free and its angles held, but for the monoclinic phase's own. The polar phase's long axis is a, its polar and spacer layers alternate along b, and its polar axis is c. Space groups are those of the pure oxides. Each phase was tested for a plateau by relaxing its atoms further, towards 0.001 eV/Å, and then its cell if they moved, and any fall of over 0.5 meV per formula unit was kept. The cations are in one fixed quasi-random arrangement. VASP 6.6.1 repeated the r²SCAN+rVV10 points at (¼, ¼, ¼) and 600 eV. Coordinations are Hoppe's effective ones, with their weighted bond lengths. The search for the tetragonal phase leans against forms in which Hf and Zr lose their eighth bond, and of two searches for a sevenfold phase, one that keeps it whole is preferred to one that half collapses. Two cells' levels are lined up by the mean electrostatic potential at their O atoms. There is no vibrational, surface or interface energy.", "known_errors": ["The checks against measurements give mean differences, for r²SCAN+rVV10 unless another method is named. Our marks were set beforehand. A value's is in brackets, and changes between compositions or stresses have to be within 50% of their size, with 80% going the right way.", "The polar phase's lattice constants, against measured ones of HfO2 with Ce, Y or Zr and of ZrO2: 0.6% off on 16 values (mark 1%). This met our marks.", "The HSE06 gap, against a film of Hf0.5Zr0.5O2: 6% too high on 1 value (mark 10%). This met our marks.", "The tetragonal phase's energy over the monoclinic's at 0 K, against the heats of that change in hot HfO2 and ZrO2: 28% too high on 2 values (mark 30%); the change is 98% off. This missed our marks.", "Whether the dopants with which one lab found a high remanent polarisation (Y, La, Sr, Ba, Nd, Sm and Er) favour polar over monoclinic HfO2, at 6.25%, more than those with a low one (Al, Ga, In, Mg, Co and Ni): 42 of 42 pairs go the right way. This met our marks. The order within either group wasn't tested.", "Which way HfO2's phases move with more Y, Sr, Ba, Mg or Ce, against experiment: 5 of 6 go the right way. This met our marks. The wrong one is Mg's.", "Other dopants weren't checked, nor the effects of vacancies or strain.", "VASP's r²SCAN+rVV10 differs by 6% on 23 energies (of 36 meV per formula unit on average).", "In undoped crystals, on 33 energies (of 47 meV per formula unit on average), the differences from the RPA are 6% for r²SCAN+rVV10, 33% for r²SCAN, 13% for PBEsol, 35% for LDA and 50% for HSE06.", "A doped cell's stress-free phases are searched twice, the second time harder. So a lower form may remain.", "Another quasi-random arrangement of the dopants changed 84 energies between phases by 24% on average, and 28 meV per formula unit at most."], "doubts": ["Some of these results are doubtful; see the notes after them."], "energy_over_the_polar_phase_meV_per_formula_unit": {"monoclinic (P2₁/c)": {"r²SCAN+rVV10": -46.4, "r²SCAN": -60.1, "PBEsol": -59.9, "LDA": -51.4, "HSE06": -69.8, "r²SCAN+rVV10 in VASP": -48.6, "methods_agree_on_the_sign": "yes"}, "antipolar orthorhombic (Pbca)": {"r²SCAN+rVV10": 9.5, "r²SCAN": 15.5, "PBEsol": 11.8, "LDA": 9.2, "HSE06": 18.1, "r²SCAN+rVV10 in VASP": 7.1, "methods_agree_on_the_sign": "yes"}, "tetragonal (P4₂/nmc)": {"r²SCAN+rVV10": -94.3, "r²SCAN": -86.3, "PBEsol": -86.6, "LDA": -98.2, "HSE06": -87.2, "r²SCAN+rVV10 in VASP": -95.0, "methods_agree_on_the_sign": "yes"}}, "lowest_of_these": {"r²SCAN+rVV10": "tetragonal", "r²SCAN": "tetragonal", "PBEsol": "tetragonal", "LDA": "tetragonal", "HSE06": "tetragonal", "r²SCAN+rVV10 in VASP": "tetragonal"}, "r²SCAN+rVV10_over_the_polar_phase_in_two_other_quasi_random_arrangements_searched_once_meV_per_formula_unit": ["no polar phase was found", {"monoclinic": -56.9, "antipolar": 13.7, "tetragonal": -81.2, "Pbcn": 40.7}], "changes": {"from": "HfO2, stress-free", "the monoclinic (P2₁/c) phase's energy over the polar phase's, in meV per formula unit": {"r²SCAN+rVV10": -2.2, "r²SCAN": 1.6, "PBEsol": 0.9, "LDA": -1.8, "HSE06": -0.5, "methods_agree_on_the_sign": "too close to tell"}, "the antipolar orthorhombic (Pbca) phase's energy over the polar phase's, in meV per formula unit": {"r²SCAN+rVV10": 29.3, "r²SCAN": 31.5, "PBEsol": 28.5, "LDA": 27.8, "HSE06": 31.5, "methods_agree_on_the_sign": "yes"}, "the tetragonal (P4₂/nmc) phase's energy over the polar phase's, in meV per formula unit": {"r²SCAN+rVV10": -175.6, "r²SCAN": -169.0, "PBEsol": -161.9, "LDA": -166.5, "HSE06": -164.4, "methods_agree_on_the_sign": "yes"}, "the polar phase's gap, in eV": {"r²SCAN+rVV10": -0.25, "r²SCAN": -0.2, "PBEsol": -0.2, "LDA": -0.28, "HSE06": -0.24, "methods_agree_on_the_sign": "yes"}, "the polar phase's last filled and first empty levels, in eV": {"HSE06": [0.1, -0.14]}}, "phases": {"polar orthorhombic (Pca2₁)": {"search": "PET-MAD relaxed 51 starts, of which 34 kept this phase, and r²SCAN+rVV10 refined 2.", "r²SCAN+rVV10": {"a_b_c_A": [5.269, 5.059, 5.089], "volume_per_cation_site_A3": 33.91, "by_element": {"Y": {"coordination": 6.3, "bond_A": 2.255, "bader_charge_e": 2.26}, "Hf": {"coordination": 6.3, "bond_A": 2.116, "bader_charge_e": 2.73}, "P": {"coordination": 4.0, "bond_A": 1.558, "bader_charge_e": 3.85}, "O": {"coordination": 2.9, "bond_A": 2.048, "bader_charge_e": -1.38}}, "mean_anion_shifts_from_fluorite_A": {"tetragonal_along_a": 0.37, "polar_along_c": 0.214, "antipolar_along_c": 0.244}, "rms_shift_from_the_pure_phase_A": 0.29}, "r²SCAN": {"a_b_c_A": [5.29, 5.073, 5.104]}, "PBEsol": {"a_b_c_A": [5.266, 5.06, 5.088]}, "LDA": {"a_b_c_A": [5.206, 5.008, 5.039]}, "gap_eV": {"r²SCAN+rVV10": 4.73, "r²SCAN": 4.78, "PBEsol": 4.18, "LDA": 4.09, "HSE06": 5.9}}, "monoclinic (P2₁/c)": {"search": "PET-MAD relaxed 75 starts, of which 75 kept this phase, and r²SCAN+rVV10 refined 2.", "r²SCAN+rVV10": {"a_b_c_A": [5.348, 5.146, 5.15], "angles_deg": [90.0, 90.0, 99.9], "volume_per_cation_site_A3": 34.92, "by_element": {"Y": {"coordination": 6.0, "bond_A": 2.232, "bader_charge_e": 2.24}, "Hf": {"coordination": 6.4, "bond_A": 2.117, "bader_charge_e": 2.72}, "P": {"coordination": 4.0, "bond_A": 1.555, "bader_charge_e": 3.86}, "O": {"coordination": 3.0, "bond_A": 2.049, "bader_charge_e": -1.38}}}, "r²SCAN": {"a_b_c_A": [5.368, 5.166, 5.158], "angles_deg": [90.0, 90.0, 99.9]}, "PBEsol": {"a_b_c_A": [5.346, 5.147, 5.155], "angles_deg": [90.0, 90.0, 100.1]}, "LDA": {"a_b_c_A": [5.29, 5.093, 5.119], "angles_deg": [90.0, 90.0, 100.2]}, "gap_eV": {"r²SCAN+rVV10": 4.39, "r²SCAN": 4.44, "PBEsol": 3.84, "LDA": 3.78, "HSE06": 5.51}, "last_filled_and_first_empty_levels'_shifts_from_the_polar_phase_eV": {"HSE06": [-0.06, -0.44]}}, "antipolar orthorhombic (Pbca)": {"search": "PET-MAD relaxed 59 starts, of which 59 kept this phase, and r²SCAN+rVV10 refined 3.", "r²SCAN+rVV10": {"a_b_c_A": [5.219, 5.065, 5.073], "volume_per_cation_site_A3": 33.52, "by_element": {"Y": {"coordination": 6.3, "bond_A": 2.263, "bader_charge_e": 2.26}, "Hf": {"coordination": 6.5, "bond_A": 2.124, "bader_charge_e": 2.73}, "P": {"coordination": 4.0, "bond_A": 1.558, "bader_charge_e": 3.85}, "O": {"coordination": 3.0, "bond_A": 2.055, "bader_charge_e": -1.38}}}, "r²SCAN": {"a_b_c_A": [5.236, 5.082, 5.088]}, "PBEsol": {"a_b_c_A": [5.219, 5.064, 5.072]}, "LDA": {"a_b_c_A": [5.171, 5.017, 5.027]}, "gap_eV": {"r²SCAN+rVV10": 4.35, "r²SCAN": 4.38, "PBEsol": 3.8, "LDA": 3.75, "HSE06": 5.54}, "last_filled_and_first_empty_levels'_shifts_from_the_polar_phase_eV": {"HSE06": [0.25, -0.11]}}, "tetragonal (P4₂/nmc)": {"search": "PET-MAD relaxed 51 starts, of which 51 kept this phase, and r²SCAN+rVV10 refined 4.", "r²SCAN+rVV10": {"a_b_c_A": [5.173, 5.093, 5.06], "volume_per_cation_site_A3": 33.33, "by_element": {"Y": {"coordination": 7.3, "bond_A": 2.301, "bader_charge_e": 2.27}, "Hf": {"coordination": 6.4, "bond_A": 2.122, "bader_charge_e": 2.74}, "P": {"coordination": 4.0, "bond_A": 1.56, "bader_charge_e": 3.87}, "O": {"coordination": 3.0, "bond_A": 2.057, "bader_charge_e": -1.39}}, "rms_shift_from_the_pure_phase_A": 0.33, "share_of_Hf_and_Zr_with_eight_bonds_of_those_that_vacancies_allow": 0.54}, "r²SCAN": {"a_b_c_A": [5.191, 5.106, 5.073]}, "PBEsol": {"a_b_c_A": [5.168, 5.093, 5.06]}, "LDA": {"a_b_c_A": [5.114, 5.05, 5.015]}, "gap_eV": {"r²SCAN+rVV10": 4.99, "r²SCAN": 4.99, "PBEsol": 4.42, "LDA": 4.43, "HSE06": 6.2}, "last_filled_and_first_empty_levels'_shifts_from_the_polar_phase_eV": {"HSE06": [-0.17, 0.13]}}, "non-polar orthorhombic (Pbcn)": {"search": "PET-MAD relaxed 51 starts, of which 27 kept this phase, and r²SCAN+rVV10 refined 5.", "not_found": "In r²SCAN+rVV10 it relaxed to a structure nearer to the tetragonal phase. It ended 0.32 Å rms from the pure tetragonal phase, with 0 atoms over 0.7 Å from its sites, and 11% of the way to the monoclinic phase. That end lies at -93.2 meV per formula unit from the polar phase."}}, "r²SCAN+rVV10_structure_of_the_polar_phase": {"cell_A": [[10.537, 0.0, 0.0], [0.0, 10.117, 0.0], [0.0, 0.0, 10.177]], "fractional_positions": {"Y": "0.0116 0.0065 0.0060; 0.5238 0.5036 0.5157", "Hf": "0.0168 0.0102 0.4919; 0.9839 0.2464 0.2588; 0.9830 0.2428 0.7506; 0.0152 0.5208 0.9948; 0.0222 0.5140 0.5026; 0.9828 0.7426 0.2418; 0.9877 0.7601 0.7569; 0.2377 0.0139 0.2417; 0.2262 0.0139 0.7510; 0.2653 0.2413 0.9981; 0.2771 0.2248 0.5026; 0.2337 0.4921 0.7595; 0.2648 0.7345 0.9890; 0.2537 0.7414 0.4730; 0.5097 0.0097 0.0106; 0.5171 0.0009 0.4884; 0.4991 0.2515 0.2594; 0.4853 0.2348 0.7561; 0.5131 0.5161 0.9902; 0.4986 0.7430 0.2383; 0.7428 0.0061 0.2504; 0.7359 0.0045 0.7611; 0.7690 0.2449 0.0065; 0.7680 0.2404 0.5052; 0.7336 0.5112 0.2487; 0.7362 0.4993 0.7635; 0.7594 0.7370 0.9882; 0.7728 0.7400 0.4993", "P": "0.2330 0.4549 0.2861; 0.4409 0.7969 0.7138", "O": "0.1387 0.1608 0.1319; 0.1228 0.1480 0.3759; 0.1358 0.1439 0.6252; 0.1223 0.1491 0.8723; 0.0996 0.4447 0.2148; 0.1927 0.3986 0.4238; 0.0681 0.4049 0.6774; 0.1730 0.4052 0.9408; 0.1187 0.6724 0.1008; 0.0973 0.6623 0.3840; 0.1880 0.6101 0.6052; 0.1109 0.6341 0.8550; 0.0789 0.9128 0.1899; 0.1843 0.9147 0.4192; 0.0749 0.9023 0.6551; 0.1677 0.8876 0.8948; 0.3917 0.1373 0.1292; 0.3727 0.0915 0.3752; 0.3881 0.1009 0.6273; 0.3607 0.0957 0.8820; 0.3160 0.3628 0.2019; 0.4337 0.3251 0.4323; 0.3252 0.3414 0.6712; 0.4256 0.3391 0.9264; 0.4025 0.6405 0.1054; 0.3143 0.5785 0.3309; 0.4375 0.6594 0.6524; 0.3531 0.5853 0.8817; 0.3370 0.8854 0.1173; 0.4218 0.8252 0.4053; 0.3170 0.8555 0.6489; 0.4239 0.8289 0.8609; 0.6388 0.1398 0.1265; 0.6193 0.1359 0.3759; 0.6368 0.1225 0.6255; 0.6080 0.1385 0.8799; 0.5670 0.4117 0.1714; 0.6831 0.3897 0.4092; 0.5774 0.3910 0.6928; 0.6786 0.4017 0.9364; 0.6410 0.6450 0.1224; 0.6121 0.6419 0.3672; 0.6844 0.6066 0.6103; 0.6230 0.6354 0.8736; 0.5748 0.9109 0.1770; 0.6755 0.9004 0.4213; 0.5534 0.8809 0.6630; 0.6639 0.9051 0.9270; 0.8831 0.1169 0.1359; 0.8691 0.1156 0.3760; 0.8910 0.1048 0.6262; 0.8561 0.1160 0.8735; 0.8361 0.3540 0.1748; 0.9377 0.3445 0.4319; 0.8226 0.3418 0.6735; 0.9314 0.3463 0.9269; 0.8818 0.6066 0.1201; 0.8633 0.6063 0.3716; 0.9255 0.6353 0.6158; 0.8711 0.6059 0.8702; 0.8238 0.8489 0.1613; 0.9233 0.8565 0.4115; 0.8123 0.8474 0.6714; 0.9078 0.8499 0.9093"}}, "notes_on_the_results": {"doubts": ["The cell that is listed as tetragonal is so only on average. It has distorted with the cell's own period, and only 54% of the Hf and Zr that could have eight bonds keep them. An undistorted tetragonal phase would lie higher."]}, "run_times": ["one phase's search with PET-MAD, and its r²SCAN+rVV10 relaxations in our DFT code, 20 runs (96 atoms): 204 to 1,314 s each on 8 vCPUs (AMD EPYC 9755, Intel Xeon).", "tighter r²SCAN+rVV10 relaxations of the phases in our DFT code, 12 runs (96 atoms): 67 to 131 s each on 8 vCPUs (AMD EPYC 9755).", "r²SCAN+rVV10 single points in our DFT code, with a search for lower electronic states and Bader charges (96 atoms): 2,056 s on 8 vCPUs (AMD EPYC 9755).", "the phases, bands and saddle relaxed again in r²SCAN, in our DFT code, with steps from PET-MAD (96 atoms): 5,708 s on 8 vCPUs (AMD EPYC 9755).", "tighter r²SCAN relaxations of the phases in our DFT code (96 atoms): 381 s on 8 vCPUs (AMD EPYC 9755).", "r²SCAN single points in our DFT code, with a search for lower electronic states (96 atoms): 1,062 s on 8 vCPUs (AMD EPYC 9755).", "the phases, bands and saddle relaxed again in PBEsol, in our DFT code, with steps from PET-MAD (96 atoms): 2,609 s on 8 vCPUs (AMD EPYC 9755).", "tighter PBEsol relaxations of the phases in our DFT code (96 atoms): 249 s on 8 vCPUs (AMD EPYC 9755).", "PBEsol single points in our DFT code, with a search for lower electronic states (96 atoms): 218 s on 8 vCPUs (AMD EPYC 9755).", "the phases, bands and saddle relaxed again in LDA, in our DFT code, with steps from PET-MAD (96 atoms): 7,000 s on 8 vCPUs (AMD EPYC 9755).", "tighter LDA relaxations of the phases in our DFT code (96 atoms): 249 s on 8 vCPUs (AMD EPYC 9755).", "LDA single points in our DFT code, with a search for lower electronic states (96 atoms): 215 s on 8 vCPUs (AMD EPYC 9755).", "HSE06 single points in our DFT code, with a search for lower electronic states, 2 runs (96 atoms): 14 to 63 s each on one H100.", "r²SCAN+rVV10 single points in our DFT code, with a search for lower electronic states (96 atoms): 457 s on 8 vCPUs (AMD EPYC 9755)."]}